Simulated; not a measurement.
{"formula": "K3CoBr5", "space_group": "I4/mcm", "property": "magnetic ground state among collinear orders", "method": {"name": "r²SCAN+U+rVV10 (U = 2.3 eV on Co)", "program": "dft", "known_error": "On oxides and halides with a U in our tests, it told rightly whether a magnet has a net moment or is an antiferromagnet in 158 of 184, missed measured ordered moments by 0.3 μB on average, and gave an order to 10 of 11 that really have none. Its competing phases and elements may have used any of our builds. Put on one zero, their energies agreed within 0.13 meV per atom in nine of ten, but about one magnetic run in fifty ended in another state."}, "notes": ["The moments are spins alone, and a site's is that within a sphere whose radius is about 0.4 of its atom's shortest bond.", "A label such as Br2 counts that element's sites, in the structure's order.", "In our tests on five chlorides and bromides, the gap in r²SCAN with a U was up to 1.5 eV too narrow."], "caution": "Some of these results are doubtful; see the notes after them.", "structure": {"cell": {"a": 8.715, "c": 14.709}, "sites": [["K", "4a", 0, 0, 0.25], ["K", "8h", 0.1559, 0.6559, 0], ["Co", "4b", 0, 0.5, 0.25], ["Br", "4c", 0, 0, 0], ["Br", "16l", 0.1524, 0.6524, 0.3516]], "relaxed_in": "r²SCAN+U+rVV10 (U = 2.3 eV on Co)", "starting_structure": "a calculated one from the Alexandria database"}, "values": {"magnetic_order": "antiferromagnetic", "kind_of_order_is_decided_in_this_method": false, "net_moment_μB_per_formula_unit": 0.0, "site_moments_μB": {"Co": [2.59, -2.59], "Br2": [0.04, -0.04]}, "list_of_orders": [{"order": "the ground state's order (spins opposed in all of the Co–Co pairs at 6.16 Å and all at 7.35 Å)", "energy_meV_per_magnetic_atom": -0.4}, {"order": "spins opposed in none of the Co–Co pairs at 6.16 Å and all at 7.35 Å", "energy_meV_per_magnetic_atom": -0.3}, {"order": "spins opposed in half of the Co–Co pairs at 6.16 Å and all at 7.35 Å", "energy_meV_per_magnetic_atom": -0.3}, {"order": "spins opposed in half of the Co–Co pairs at 6.16 Å and half at 7.35 Å", "energy_meV_per_magnetic_atom": -0.2}, {"order": "parallel spins", "energy_meV_per_magnetic_atom": 0}]}, "ground_state": {"method": "r²SCAN+U+rVV10", "program": "dft", "energy_above_hull_meV_per_atom": 5}, "notes_on_the_results": {"notes": ["By their coarse meshes of k-points, the list's energies can be several meV off.", "The lowest orders that were compared lie within 1 meV per magnetic atom of each other, so in this method the crystal would order only below about 10 K, if at all, unless other pairs of spins couple more strongly.", "The magnetic order is undecided, since the lowest states are too close to rank with confidence. One of them has a net moment of 3.0 μB per formula unit, and the values are for another. Spins are opposed in all of the Co–Co pairs at 6.16 Å and in all at 7.35 Å. The spins form alternating (101) layers, 3.7 Å apart. With its spins parallel, the net moment is 3.00 μB per formula unit, which counts the spin outside the spheres too.", "This is the lowest state found from eight collinear starts. The list's distances and energies, per Co, are from rougher runs with fewer k-points, on the structure relaxed from parallel spins. With the full k-points, and relaxed only where that promised a gain, this state lies 0.3 meV per Co below parallel spins. Relaxing this order promised next to no gain, so its structure is the one to which the parallel start relaxed. The gap depends on the order: in r²SCAN+U+rVV10 and on the same k-points, another state, with a net moment of 3.0 μB per formula unit, has a gap that is 0.10 eV narrower. The list leaves out further states, from −0.1 up.", "The electrons with a U may settle in several states, and this is the lowest that a search found in this cell."]}}